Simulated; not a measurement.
{"formula": "Sm2Ta2O7Cl2", "space_group": "C2/m", "property": "Bader charges", "method": {"name": "r²SCAN, with Bader's analysis of the density", "program": "our DFT code", "known_error": "In our tests on ten compounds of lanthanides with 4f in the core, our DFT code's charge on the lanthanide was 0.03 to 0.08 e higher than VASP's, and no other element's differed by more."}, "notes": ["Sites are numbered by element in the order of the structure's list, and are given only where an element's atoms differ by 0.05 e or more.", "A Bader charge is not an oxidation state: in a salt it's usually smaller, and in an alloy it also counts how the atoms share the space.", "Our own script averages the atoms' charges, and gives any maximum of the density on a bond between two like atoms of a non-metal or metalloid to those atoms.", "The values leave out spin–orbit coupling.", "The remaining notes are on the crystal's structure and ground state.", "Sm is calculated as trivalent, with its 4f electrons held in the core, so their moment and levels are left out. Its PAW file is pslibrary's, regenerated with an added f projector that was set by agreement with VASP.", "Sm's empty 4f level may really lie below the conduction band, and narrow the gap.", "The gap in r²SCAN is usually too narrow, unless a real 4f level lies inside it.", "The ground state's values with spin–orbit coupling are our DFT code's without it, plus the changes that VASP finds in r²SCAN, since our DFT code can't add it with our PAW files that hold 4f electrons in the core."], "structure": {"cell": {"a": 15.309, "b": 3.902, "c": 6.87, "beta": 113.84}, "sites": [["Sm", "4i", 0.3071, 0, 0.3369], ["Ta", "4i", 0.0348, 0, 0.2994], ["O", "2a", 0, 0, 0], ["O", "4i", 0.0819, 0, 0.6547], ["O", "4i", 0.1761, 0, 0.4333], ["O", "4i", 0.4532, 0, 0.6592], ["Cl", "4i", 0.3211, 0, 0.9342]], "relaxed_in": "r²SCAN", "starting_structure": "a calculated one from the Materials Project"}, "values": {"mean_charges_e": {"Sm": 2.22, "Ta": 3.03, "O": -1.29, "Cl": -0.75}, "charges_of_unlike_sites_e": {"O1": -1.21, "O2": -1.3, "O3": -1.32, "O4": -1.28}, "mean_basin_volumes_Å3": {"Sm": 15.0, "Ta": 9.3, "O": 12.8, "Cl": 24.7}}, "ground_state": {"method": "r²SCAN", "program": "our DFT code", "energy_above_hull_meV_per_atom": 0, "magnetic_order_without_4f_moments": "none"}, "run_times": {"this_property": ["Our DFT code, r²SCAN single point with Bader charges (13 atoms, 192 k-points): 30 s on 4 vCPUs (AMD EPYC)."]}}